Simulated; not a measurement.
{"material": "amorphous Nb₀.₈Mg₀.₂O₁.₈₉N₀.₂₁ on 4H-SiC", "family": "amorphous insulators on GaN and silicon carbide", "design": {"channel": "4H-SiC", "host": "Nb", "guest": "Mg", "share": 0.2, "nitrogen": 0.1}, "what": "one cell of amorphous Nb₀.₈Mg₀.₂O₁.₈₉N₀.₂₁", "formula": "Mg7Nb27N7O64", "method": "Quenched from the melt with the learned potential PET-MAD, which also gave the vibrations, and relaxed with its cell in r²SCAN (our DFT code). The gap with vibrations is from one snapshot, so its difference from the gap at rest is noisy. A gap is at Γ. It passes over one filled level for every 20 anions, and up to as many empty ones that are spread over fewer than ten atoms. The optical permittivity is from r²SCAN in VASP.", "check_against_measurements": {"summary": "Barriers for holes were compared with 18 photoemission values from three groups, mostly of simple oxides on GaN. A change of insulator within one group's values was 0.63 eV off, against 1.03 eV for predicting no change, but among the metal oxides alone it was hardly better than predicting no change. Barriers for electrons failed the same check (1.6 eV off, no better than no change), and oxynitrides, the interface's own dipole and the other properties are unchecked.", "properties": {"barrier for holes": {"bar": "missed, with an error in a change of 0.63 eV, where 0.5 was allowed and predicting no change gives 1.03", "least_change_taken_as_resolved": "0.65 eV"}}, "failed": {"barrier for electrons": "an error in a change of 1.63 eV, against a bar of 0.50 and 1.60 for predicting no change"}}, "known_limit": "Against 12 measured cases on GaN and SiC, ten of this method's conduction edges were within about 0.8 eV, as often high as low. MgO's was about 3 eV too low, and that of an oxide of Al and Ti 1.5 eV too high. So a change in the barrier for electrons between insulators was no better than predicting none.", "caveats": ["By our own rule, a cell is partly crystallised if its cations' strongest Bragg peak is over half a perfect crystal's. Glassy ones have 0.15 to 0.4 of it, and some lie between.", "The hybrid's gaps of these glasses can miss those of real films by about 2 eV either way. Silica's is 9.9 eV against a measured 8.9 (Afanas'ev and Stesmans, 2000), and MgO's barriers on GaN are 2.3 eV for holes and 0.1 for electrons, against a measured 1.2 and 2.8 (Supardan and colleagues, 2019)."], "quench_ps": 13.8, "partly_crystallised": false, "gap_ev": {"r2scan": 3.183, "hse06": 4.086, "dielectric_dependent_pbe0": 4.781, "dielectric_dependent_pbe0_with_vibrations": 4.392}, "cations": {"Mg": {"anions_around": 4.714, "median_bond_angstrom": 2.03}, "Nb": {"anions_around": 5.074, "median_bond_angstrom": 1.949}}, "largest_force_left_ev_angstrom": 0.053, "structure_from_learned_potential": {"lattice_angstrom": [[11.93, 0.0, 0.0], [0.0, 11.93, 0.0], [0.0, 0.0, 11.93]], "sites_fractional": [["O", 0.8048, 0.1845, 0.8125], ["Nb", 0.5973, 0.7967, 0.7184], ["Nb", 0.2418, 0.3621, 0.2182], ["O", 0.7366, 0.4501, 0.675], ["Mg", 0.8393, 0.1104, 0.2797], ["O", 0.9669, 0.553, 0.9651], ["N", 0.937, 0.1867, 0.0135], ["Mg", 0.8061, 0.7829, 0.5746], ["O", 0.7837, 0.0844, 0.4354], ["O", 0.1316, 0.3419, 0.1047], ["Nb", 0.9233, 0.8546, 0.3626], ["O", 0.3756, 0.6556, 0.6085], ["O", 0.6179, 0.0599, 0.9253], ["Nb", 0.3482, 0.6193, 0.0788], ["O", 0.5092, 0.9402, 0.0845], ["O", 0.1489, 0.8026, 0.9745], ["O", 0.5804, 0.2427, 0.4682], ["O", 0.3294, 0.9468, 0.9154], ["O", 0.6001, 0.8027, 0.5617], ["Nb", 0.2416, 0.6305, 0.7055], ["O", 0.8591, 0.9778, 0.8642], ["O", 0.5287, 0.4684, 0.5923], ["Nb", 0.3939, 0.6669, 0.4535], ["O", 0.1784, 0.2433, 0.5667], ["O", 0.5306, 0.3647, 0.2811], ["N", 0.0183, 0.205, 0.7669], ["O", 0.3478, 0.4735, 0.1748], ["O", 0.935, 0.7712, 0.9763], ["O", 0.2616, 0.6328, 0.3949], ["O", 0.1663, 0.3932, 0.3548], ["O", 0.4892, 0.8941, 0.7717], ["Nb", 0.5296, 0.4094, 0.4466], ["Nb", 0.0664, 0.6667, 0.0187], ["Nb", 0.5938, 0.6413, 0.9474], ["O", 0.3756, 0.3597, 0.4697], ["O", 0.8749, 0.4028, 0.8576], ["O", 0.9434, 0.9835, 0.2942], ["O", 0.669, 0.0765, 0.6459], ["Nb", 0.8937, 0.8133, 0.8348], ["O", 0.7316, 0.0533, 0.158], ["Nb", 0.7108, 0.1685, 0.5339], ["O", 0.4926, 0.559, 0.3932], ["O", 0.2843, 0.2499, 0.7874], ["O", 0.6975, 0.4332, 0.4446], ["N", 0.5732, 0.6446, 0.7661], ["O", 0.5769, 0.0111, 0.3589], ["Nb", 0.7926, 0.4009, 0.2955], ["Mg", 0.7175, 0.0416, 0.797], ["O", 0.1733, 0.9787, 0.7056], ["O", 0.6532, 0.3817, 0.0783], ["Nb", 0.7296, 0.6893, 0.198], ["Nb", 0.512, 0.3748, 0.12], ["O", 0.0533, 0.7799, 0.3597], ["O", 0.7513, 0.8501, 0.7244], ["Nb", 0.9631, 0.1028, 0.8868], ["Nb", 0.9556, 0.5416, 0.7963], ["O", 0.8691, 0.4077, 0.1404], ["Nb", 0.1912, 0.8989, 0.8581], ["O", 0.8585, 0.7632, 0.2353], ["O", 0.0965, 0.0215, 0.9141], ["Nb", 0.1063, 0.8726, 0.5893], ["Nb", 0.8388, 0.4756, 0.5315], ["O", 0.6148, 0.7839, 0.2548], ["N", 0.72, 0.6507, 0.0441], ["O", 0.4462, 0.808, 0.4074], ["Nb", 0.6052, 0.0683, 0.0775], ["Nb", 0.2228, 0.3725, 0.5053], ["O", 0.3271, 0.505, 0.801], ["N", 0.4379, 0.7262, 0.9791], ["Mg", 0.1754, 0.1547, 0.7043], ["O", 0.9663, 0.2163, 0.2485], ["O", 0.2633, 0.7604, 0.7887], ["Nb", 0.5995, 0.8667, 0.3938], ["Mg", 0.1705, 0.7073, 0.2837], ["O", 0.8248, 0.2694, 0.5883], ["Mg", 0.5804, 0.1904, 0.3064], ["Nb", 0.4744, 0.8745, 0.9416], ["Nb", 0.889, 0.2914, 0.7396], ["O", 0.1049, 0.5915, 0.7906], ["O", 0.7581, 0.8426, 0.4238], ["O", 0.2162, 0.5881, 0.0041], ["O", 0.6248, 0.8062, 0.9066], ["Nb", 0.371, 0.3602, 0.8426], ["O", 0.155, 0.7214, 0.6018], ["O", 0.4051, 0.3384, 0.9966], ["Nb", 0.6026, 0.4844, 0.7359], ["O", 0.206, 0.4891, 0.6025], ["N", 0.8665, 0.6629, 0.7705], ["O", 0.1817, 0.9307, 0.4818], ["O", 0.0668, 0.6561, 0.1655], ["Mg", 0.7871, 0.4673, 0.9998], ["O", 0.5034, 0.5413, 0.0586], ["O", 0.8336, 0.6252, 0.5251], ["O", 0.7258, 0.5489, 0.2615], ["O", 0.74, 0.2544, 0.2926], ["O", 0.5144, 0.3528, 0.7804], ["O", 0.6539, 0.4961, 0.8939], ["O", 0.0309, 0.839, 0.7734], ["Nb", 0.9796, 0.2911, 0.1215], ["O", 0.3076, 0.7128, 0.1863], ["O", 0.9514, 0.4449, 0.6563], ["O", 0.9493, 0.8688, 0.5384], ["O", 0.3216, 0.2428, 0.2328], ["O", 0.5358, 0.1963, 0.1399], ["N", 0.908, 0.4242, 0.396]]}, "structure_after_r2scan": {"lattice_angstrom": [[12.075, 0.095, -0.079], [0.095, 11.535, 0.206], [-0.079, 0.206, 11.979]], "sites_fractional": [["O", 0.7901, 0.1855, 0.8317], ["Nb", 0.6039, 0.8031, 0.7112], ["Nb", 0.2431, 0.3672, 0.2194], ["O", 0.7313, 0.4322, 0.6858], ["Mg", 0.8272, 0.1079, 0.2784], ["O", 0.0058, 0.5315, 0.9664], ["N", 0.937, 0.1868, 0.0266], ["Mg", 0.8005, 0.793, 0.5637], ["O", 0.7921, 0.0703, 0.4426], ["O", 0.1298, 0.337, 0.1131], ["Nb", 0.9288, 0.851, 0.3517], ["O", 0.38, 0.6618, 0.6074], ["O", 0.5967, 0.0508, 0.9216], ["Nb", 0.3573, 0.6313, 0.0754], ["O", 0.5075, 0.9363, 0.0839], ["O", 0.157, 0.8027, 0.9738], ["O", 0.5747, 0.2335, 0.4716], ["O", 0.3337, 0.9576, 0.9066], ["O", 0.6134, 0.8107, 0.553], ["Nb", 0.2422, 0.6352, 0.698], ["O", 0.8511, 0.9721, 0.8784], ["O", 0.5299, 0.4666, 0.5916], ["Nb", 0.403, 0.6679, 0.4537], ["O", 0.1788, 0.2492, 0.5706], ["O", 0.5239, 0.3638, 0.2848], ["N", 0.0023, 0.2027, 0.7758], ["O", 0.3496, 0.4792, 0.1751], ["O", 0.9469, 0.7598, 0.9813], ["O", 0.2741, 0.6303, 0.3927], ["O", 0.1673, 0.3986, 0.3531], ["O", 0.4945, 0.9044, 0.7594], ["Nb", 0.5338, 0.4043, 0.4476], ["Nb", 0.0803, 0.6595, 0.0229], ["Nb", 0.5948, 0.6448, 0.9416], ["O", 0.3776, 0.3652, 0.4714], ["O", 0.8691, 0.402, 0.8698], ["O", 0.9407, 0.9856, 0.2792], ["O", 0.6774, 0.0745, 0.6477], ["Nb", 0.895, 0.8079, 0.84], ["O", 0.7299, 0.0495, 0.1493], ["Nb", 0.7157, 0.1638, 0.529], ["O", 0.5056, 0.5638, 0.393], ["O", 0.2707, 0.255, 0.8005], ["O", 0.6997, 0.4209, 0.4498], ["N", 0.5805, 0.646, 0.7591], ["O", 0.584, 0.0142, 0.344], ["Nb", 0.8045, 0.3882, 0.2983], ["Mg", 0.711, 0.0399, 0.8054], ["O", 0.1656, 0.9873, 0.7077], ["O", 0.6502, 0.372, 0.0874], ["Nb", 0.7347, 0.6825, 0.1929], ["Nb", 0.5089, 0.3791, 0.124], ["O", 0.0621, 0.7823, 0.3479], ["O", 0.7591, 0.8458, 0.7209], ["Nb", 0.9555, 0.0987, 0.8997], ["Nb", 0.9647, 0.531, 0.8041], ["O", 0.8645, 0.4197, 0.136], ["Nb", 0.1963, 0.9036, 0.8569], ["O", 0.8644, 0.7528, 0.2287], ["O", 0.0919, 0.0206, 0.9165], ["Nb", 0.097, 0.886, 0.5873], ["Nb", 0.8339, 0.4697, 0.5367], ["O", 0.6185, 0.7781, 0.2454], ["N", 0.7209, 0.6437, 0.0388], ["O", 0.4526, 0.8129, 0.402], ["Nb", 0.5995, 0.0667, 0.0779], ["Nb", 0.2264, 0.3784, 0.5026], ["O", 0.333, 0.5116, 0.7958], ["N", 0.4459, 0.734, 0.9686], ["Mg", 0.1615, 0.1659, 0.7137], ["O", 0.9359, 0.244, 0.2594], ["O", 0.2596, 0.7688, 0.7827], ["Nb", 0.6054, 0.8635, 0.3816], ["Mg", 0.1827, 0.7079, 0.2793], ["O", 0.825, 0.2633, 0.592], ["Mg", 0.5666, 0.1882, 0.3091], ["Nb", 0.4825, 0.8912, 0.9298], ["Nb", 0.8706, 0.2906, 0.7489], ["O", 0.1093, 0.5897, 0.7752], ["O", 0.7621, 0.8365, 0.4047], ["O", 0.2326, 0.5891, 0.9974], ["O", 0.6297, 0.8118, 0.8962], ["Nb", 0.3674, 0.3606, 0.8465], ["O", 0.1623, 0.7363, 0.5896], ["O", 0.4043, 0.3435, 0.0009], ["Nb", 0.5968, 0.4766, 0.7365], ["O", 0.2087, 0.4987, 0.5959], ["N", 0.8667, 0.6502, 0.7933], ["O", 0.1561, 0.9635, 0.4804], ["O", 0.0873, 0.634, 0.1693], ["Mg", 0.7683, 0.4569, 0.9988], ["O", 0.5091, 0.5476, 0.0663], ["O", 0.822, 0.6244, 0.5364], ["O", 0.7294, 0.5389, 0.264], ["O", 0.7278, 0.2467, 0.3084], ["O", 0.5053, 0.342, 0.7802], ["O", 0.6352, 0.4856, 0.8969], ["O", 0.0218, 0.8408, 0.7676], ["Nb", 0.976, 0.3013, 0.1229], ["O", 0.314, 0.7266, 0.1798], ["O", 0.9444, 0.4399, 0.6651], ["O", 0.9464, 0.8659, 0.5262], ["O", 0.3239, 0.2437, 0.2414], ["O", 0.5278, 0.1915, 0.143], ["N", 0.9086, 0.428, 0.405]]}, "run_times": ["r²SCAN and HSE06 on the channel's crystal in our DFT code (8 atoms): 8 s on 16 vCPUs (Intel Xeon).", "melt, quench and vibrations of the glass with PET-MAD, 6 runs (105 atoms): 1,628 to 2,137 s each on 4 vCPUs (AMD EPYC).", "r²SCAN relaxation of the glass in our DFT code, 6 runs (105 atoms): 255 to 582 s each on 16 vCPUs (AMD EPYC, Intel Xeon).", "levels of the glass in our DFT code, once with HSE06 and twice with dielectric-dependent PBE0, 6 runs (105 atoms): 247 to 848 s each on 16 vCPUs (AMD EPYC, Intel Xeon).", "melt and quench of the insulator on the channel with PET-MAD, 10 runs (272 atoms): 800 to 2,025 s each on 16 vCPUs (AMD EPYC, Intel Xeon).", "r²SCAN relaxation of the stack in our DFT code, 10 runs (368 atoms): 185 to 612 s each on 16 vCPUs (AMD EPYC, Intel Xeon)."]}